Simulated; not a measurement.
{"material": "amorphous SiO₂/largely crystalline HfO₂ with an oxide layer of 75% Sc and 25% Y", "family": "dipole layers between amorphous silica and largely crystalline hafnia", "design": {"dopant": "Y", "codopant": "Sc", "share": 75}, "added_cations_1e14_per_cm2": {"Sc": 5.44, "Y": 1.81}, "method": "Learned potentials made this structure. NEP89 quenched the two films, and PET-MAD relaxed them, and then, with every mass set to 25 u, melted the middle of the stack at 5000 K, held it at 3200 K for 4.5 ps, cooled it to 1400 K in 9 ps and then to 100 K, and relaxed it. r²SCAN at 500 eV (PAW, Γ point, dipole correction) then relaxed it for up to 12 steps, towards 0.12 eV/Å. Atoms tagged 0 stayed where the potentials put them, and those tagged 2 moved as one body. The undoped stacks' and crystalline oxides' values were calculated beforehand in the DFT code, with the same PAW files. A threshold shift is the vacuum step of a blank, which is the same stack with a layer of HfO₂, less this stack's.", "check_against_measurements": "This method missed its check: for six elements, differences between mean shifts were 0.32 V off, where 0.25 was allowed and predicting no change gives 0.44. That supports a large change's direction, and not its size. The other quantities are unchecked. Measured with Sc alone, in other stacks: −0.05 V for a whole film of its oxide, with fixed charge taken out (Adachi et al., ECS Transactions 11(4), 157, 2007). Measured with Y alone, in other stacks: −0.14 V for 0.1 nm of its oxide, and −0.22 V for 0.7 nm (Zheng et al., IEEE Transactions on Electron Devices, 2022).", "limits": "There is no silicon channel, gate metal or fixed charge, and the layer was put at the interface by hand. The potentials have no explicit long-range electrostatics. PET-MAD's energies favour large dipoles more than r²SCAN's do, so it probably exaggerates differences between layers. The slab's free faces can set its gap. The melt's height is fixed by an assumed volume for each oxide, which the added thickness mostly repeats.", "note": "This is one small glass. Its step scatters from glass to glass by 0.6 to 1.2 V, depending on the layer, so only the mean of many is a prediction. A state's shares are as the DFT code divides it among the atoms, and another division would give other shares.", "zero_of_the_shifts": "The blank only adds HfO₂ to HfO₂, which should shift nothing, yet its vacuum step lies 0.26 ± 0.05 V from that of the stack with no layer, for an unknown cause. So the zero of these shifts is unsure by about that much, and those from the blank were mostly more negative than the measured ones. This layer's mean shift is negative from the blank and positive from the stack with no layer, so the calculation doesn't show which way it moves a threshold.", "threshold_shift_of_all_cells_V": {"mean": -0.136, "standard_error": 0.066, "cells": 128, "mean_from_the_stack_with_no_layer": 0.129}, "r2SCAN": {"vacuum_step_hafnia_less_silica_eV": -1.285, "slab_gap_eV": 4.298, "highest_filled_state_shares": {"Si": 0.02, "O": 0.95, "Hf": 0.01, "Sc": 0.03, "Y": 0.0}, "lowest_empty_state_shares": {"Si": 0.01, "O": 0.35, "Hf": 0.41, "Sc": 0.13, "Y": 0.1}, "threshold_shift_V": -0.195, "largest_force_left_eV_per_angstrom": 0.083, "dopants": {"Sc": {"effective_coordination_number": 4.9, "oxygen_bond_angstrom": 2.076, "share_of_its_oxygens_on_Si": 0.36, "share_of_its_oxygens_on_Hf": 0.59}, "Y": {"effective_coordination_number": 4.01, "oxygen_bond_angstrom": 2.195, "share_of_its_oxygens_on_Si": 0.7, "share_of_its_oxygens_on_Hf": 0.3}}, "Si_O_Si_bridges": 40, "oxygens_on_one_Si": 16, "O_O_bonds": 0}, "structure_from_the_learned_potentials": {"cell_angstrom": [10.5, 10.5, 29.0], "elements": "Si O Si O O O O O O Si O O Si O O O Si O O O Si O O O Si O O O O O Si O Si Si Si Si Si Si O O O O O Si Si O O O Si O O Si O Si Si O O Si O Si O O O O Si O O O O O Si O O Hf O O O O O O O O Hf Hf O Hf O O Hf O O O O O O O O O Hf Hf Hf Hf Hf Hf Hf O Hf O O O O O Hf Hf Hf Hf O O O Hf O O O Hf O O O Hf O O O O O Hf Hf O O O O Hf O Hf O O Sc O O O O Sc O O Sc Sc Sc O O Sc O O O O Y Y", "tags": "00101001100001000111111100000101000011100011011011010110011001000110111021122122111211212121211222121211122111121121221122221122221212211212122111111111111111111111", "positions_angstrom": [[4.132, 8.754, 5.967], [2.688, 8.373, 5.266], [8.51, 8.267, 14.239], [7.721, 10.191, 6.329], [8.64, 8.162, 12.591], [3.812, 10.216, 6.575], [1.936, 1.716, 6.086], [4.137, 3.007, 10.215], [4.883, 10.079, 17.422], [5.612, 3.394, 6.679], [0.353, 2.418, 8.176], [10.269, 0.332, 6.682], [8.254, 7.881, 8.503], [9.648, 3.052, 10.292], [8.756, 3.938, 7.938], [3.432, 5.638, 8.386], [9.342, 2.672, 8.769], [1.701, 2.151, 10.561], [1.008, 4.376, 11.789], [6.658, 3.544, 10.85], [4.607, 6.496, 10.97], [5.435, 5.551, 9.924], [7.648, 3.2, 18.212], [1.332, 6.263, 9.862], [0.407, 1.832, 6.637], [3.043, 1.366, 8.355], [9.001, 9.326, 8.486], [4.945, 4.82, 6.256], [0.233, 7.231, 5.587], [9.709, 6.163, 11.215], [9.237, 6.753, 6.026], [3.572, 7.574, 10.094], [8.638, 3.799, 6.311], [2.546, 6.866, 9.011], [3.883, 5.871, 6.831], [1.753, 7.31, 6.113], [0.778, 5.976, 11.349], [9.071, 2.377, 13.389], [3.76, 5.442, 11.798], [9.83, 2.774, 5.81], [2.514, 5.866, 5.935], [5.71, 3.415, 8.284], [10.402, 2.026, 12.489], [5.599, 3.994, 14.792], [7.04, 8.724, 6.11], [8.503, 3.819, 12.809], [3.617, 0.405, 10.784], [8.46, 1.379, 8.291], [5.438, 3.898, 9.812], [7.796, 1.391, 13.288], [4.424, 7.41, 6.856], [8.388, 7.012, 11.472], [5.634, 8.903, 5.305], [7.13, 4.358, 12.184], [0.465, 2.895, 11.255], [9.16, 6.843, 7.648], [8.917, 5.226, 5.598], [3.16, 1.716, 9.961], [7.92, 7.57, 10.03], [3.354, 1.25, 6.787], [6.888, 8.104, 7.631], [9.847, 8.441, 15.105], [7.098, 3.296, 6.014], [4.581, 2.198, 6.275], [8.854, 0.055, 7.441], [2.52, 10.365, 18.183], [5.9, 4.346, 13.258], [1.863, 7.658, 7.732], [7.279, 5.944, 11.924], [5.228, 7.678, 11.935], [3.363, 10.162, 16.783], [8.114, 7.74, 5.363], [9.106, 1.459, 23.68], [0.602, 4.549, 17.06], [8.151, 4.963, 20.168], [6.297, 1.456, 23.73], [9.107, 4.961, 23.678], [5.348, 8.636, 19.623], [1.367, 3.208, 21.919], [3.862, 8.457, 23.681], [5.627, 7.563, 16.327], [0.015, 5.193, 19.031], [1.823, 6.675, 19.246], [10.401, 10.206, 23.307], [10.186, 2.784, 17.715], [3.866, 3.168, 19.516], [3.857, 1.464, 23.676], [2.626, 4.994, 20.093], [7.734, 1.458, 22.207], [5.028, 1.355, 19.661], [3.898, 6.707, 21.721], [7.055, 1.498, 16.18], [9.113, 8.46, 23.681], [9.308, 5.078, 16.467], [8.524, 7.719, 17.453], [3.854, 4.961, 23.682], [6.296, 4.957, 23.732], [3.892, 3.215, 21.721], [9.084, 3.242, 19.563], [5.151, 6.708, 23.307], [6.512, 8.615, 17.977], [2.486, 4.959, 22.205], [3.391, 2.911, 16.163], [8.887, 6.711, 19.441], [5.1, 6.418, 19.868], [6.617, 3.208, 21.918], [10.404, 6.708, 23.303], [4.957, 2.495, 14.794], [10.351, 1.498, 19.958], [7.884, 1.508, 20.076], [0.107, 7.79, 19.043], [9.143, 3.207, 21.724], [3.668, 6.929, 16.304], [1.114, 1.393, 18.502], [7.734, 4.958, 22.207], [3.964, 10.153, 19.662], [9.146, 10.206, 21.723], [1.048, 4.959, 23.728], [6.769, 6.616, 18.657], [8.998, 10.364, 19.582], [1.047, 1.457, 23.734], [6.303, 8.46, 23.733], [6.62, 10.207, 21.915], [5.147, 3.208, 23.305], [5.284, 4.529, 19.866], [8.104, 8.512, 20.08], [6.622, 6.709, 21.92], [5.154, 10.206, 23.305], [1.37, 10.208, 21.919], [3.897, 10.205, 21.724], [2.849, 8.749, 16.227], [9.147, 6.71, 21.721], [6.873, 4.323, 15.705], [2.49, 8.459, 22.207], [2.483, 1.459, 22.208], [2.544, 1.496, 20.073], [4.723, 2.896, 17.64], [1.373, 6.71, 21.913], [3.826, 6.636, 18.356], [10.397, 3.207, 23.307], [2.634, 8.381, 20.11], [7.739, 8.458, 22.208], [1.054, 8.457, 23.73], [4.898, 9.804, 13.681], [6.43, 0.695, 14.464], [1.46, 6.842, 12.509], [1.838, 4.102, 15.466], [7.502, 10.302, 18.219], [9.615, 2.559, 14.877], [5.694, 8.004, 14.058], [3.787, 7.108, 14.303], [7.322, 9.345, 14.573], [7.591, 6.111, 16.383], [8.396, 2.999, 16.32], [6.415, 1.628, 18.142], [2.219, 3.134, 17.956], [10.32, 10.307, 17.954], [10.373, 8.482, 17.03], [2.948, 0.964, 15.933], [4.304, 4.832, 15.425], [7.624, 6.912, 14.592], [1.616, 6.432, 17.14], [3.646, 9.248, 12.032], [2.662, 5.347, 13.532]]}, "structure_after_r2SCAN": {"cell_angstrom": [10.5, 10.5, 29.0], "elements": "Si O Si O O O O O O Si O O Si O O O Si O O O Si O O O Si O O O O O Si O Si Si Si Si Si Si O O O O O Si Si O O O Si O O Si O Si Si O O Si O Si O O O O Si O O O O O Si O O Hf O O O O O O O O Hf Hf O Hf O O Hf O O O O O O O O O Hf Hf Hf Hf Hf Hf Hf O Hf O O O O O Hf Hf Hf Hf O O O Hf O O O Hf O O O Hf O O O O O Hf Hf O O O O Hf O Hf O O Sc O O O O Sc O O Sc Sc Sc O O Sc O O O O Y Y", "tags": "00101001100001000111111100000101000011100011011011010110011001000110111021122122111211212121211222121211122111121121221122221122221212211212122111111111111111111111", "positions_angstrom": [[4.132, 8.754, 5.967], [2.688, 8.373, 5.266], [8.377, 7.978, 14.203], [7.721, 10.191, 6.329], [8.614, 7.927, 12.575], [3.812, 10.216, 6.575], [1.936, 1.716, 6.086], [4.128, 2.894, 10.237], [4.729, 9.662, 17.386], [5.612, 3.394, 6.679], [0.353, 2.418, 8.176], [10.269, 0.332, 6.682], [8.254, 7.881, 8.503], [9.607, 2.985, 10.303], [8.756, 3.938, 7.938], [3.432, 5.638, 8.386], [9.342, 2.672, 8.769], [1.668, 2.042, 10.563], [0.944, 4.261, 11.746], [6.652, 3.381, 10.821], [4.526, 6.353, 11.001], [5.39, 5.43, 9.983], [7.45, 2.749, 18.147], [1.337, 6.223, 9.842], [0.407, 1.832, 6.637], [3.043, 1.366, 8.355], [9.001, 9.326, 8.486], [4.945, 4.82, 6.256], [0.233, 7.231, 5.587], [9.658, 6.005, 11.062], [9.237, 6.753, 6.026], [3.566, 7.522, 10.121], [8.638, 3.799, 6.311], [2.546, 6.866, 9.011], [3.883, 5.871, 6.831], [1.753, 7.31, 6.113], [0.722, 5.866, 11.29], [8.991, 2.151, 13.366], [3.601, 5.314, 11.751], [9.83, 2.774, 5.81], [2.514, 5.866, 5.935], [5.71, 3.415, 8.284], [10.346, 1.88, 12.462], [5.438, 3.689, 14.684], [7.04, 8.724, 6.11], [8.421, 3.622, 12.854], [3.566, 0.292, 10.767], [8.46, 1.379, 8.291], [5.418, 3.788, 9.827], [7.724, 1.163, 13.219], [4.424, 7.41, 6.856], [8.348, 6.838, 11.407], [5.634, 8.903, 5.305], [7.084, 4.184, 12.174], [0.419, 2.769, 11.25], [9.16, 6.843, 7.648], [8.917, 5.226, 5.598], [3.134, 1.628, 9.969], [7.885, 7.521, 10.015], [3.354, 1.25, 6.787], [6.888, 8.104, 7.631], [9.696, 8.104, 15.102], [7.098, 3.296, 6.014], [4.581, 2.198, 6.275], [8.854, 0.055, 7.441], [2.351, 9.998, 18.067], [5.8, 4.165, 13.193], [1.863, 7.658, 7.732], [7.264, 5.754, 11.868], [5.16, 7.488, 11.992], [3.232, 9.772, 16.697], [8.114, 7.74, 5.363], [8.868, 0.992, 23.601], [0.416, 4.111, 16.96], [7.921, 4.504, 20.097], [6.06, 0.99, 23.651], [8.869, 4.494, 23.598], [5.134, 8.189, 19.573], [1.13, 2.741, 21.839], [3.625, 7.991, 23.602], [5.474, 7.158, 16.312], [-0.212, 4.728, 18.953], [1.617, 6.21, 19.2], [10.164, 9.739, 23.227], [9.979, 2.356, 17.641], [3.635, 2.721, 19.434], [3.62, 0.997, 23.597], [2.36, 4.493, 20.014], [7.497, 0.992, 22.128], [4.794, 0.914, 19.585], [3.661, 6.24, 21.642], [6.848, 1.122, 16.102], [8.875, 7.993, 23.601], [9.117, 4.682, 16.417], [8.349, 7.29, 17.405], [3.617, 4.494, 23.602], [6.058, 4.49, 23.652], [3.654, 2.748, 21.642], [8.881, 2.808, 19.488], [4.914, 6.241, 23.228], [6.352, 8.191, 17.971], [2.248, 4.492, 22.126], [3.243, 2.518, 16.058], [8.679, 6.246, 19.374], [4.939, 5.967, 19.815], [6.38, 2.742, 21.838], [10.166, 6.241, 23.223], [4.805, 2.192, 14.625], [10.13, 1.061, 19.89], [7.658, 1.048, 20.006], [-0.101, 7.322, 19.028], [8.906, 2.74, 21.644], [3.52, 6.513, 16.29], [0.893, 0.963, 18.43], [7.496, 4.492, 22.127], [3.747, 9.7, 19.58], [8.908, 9.74, 21.644], [0.81, 4.492, 23.649], [6.578, 6.162, 18.595], [8.796, 9.924, 19.513], [0.809, 0.99, 23.655], [6.066, 7.993, 23.653], [6.383, 9.74, 21.836], [4.909, 2.742, 23.225], [5.045, 4.077, 19.815], [7.86, 8.065, 19.982], [6.384, 6.243, 21.841], [4.916, 9.74, 23.226], [1.133, 9.742, 21.839], [3.659, 9.738, 21.645], [2.715, 8.337, 16.203], [8.909, 6.243, 21.641], [6.701, 3.948, 15.632], [2.252, 7.992, 22.128], [2.246, 0.992, 22.128], [2.305, 1.055, 20.0], [4.532, 2.472, 17.557], [1.136, 6.243, 21.834], [3.63, 6.166, 18.329], [10.16, 2.74, 23.228], [2.406, 7.947, 20.022], [7.501, 7.992, 22.129], [0.816, 7.99, 23.651], [4.752, 9.551, 13.702], [6.309, 0.409, 14.349], [1.337, 6.694, 12.509], [1.693, 3.75, 15.38], [7.336, 9.884, 18.123], [9.52, 2.25, 14.868], [5.533, 7.718, 14.086], [3.677, 6.779, 14.298], [7.193, 9.061, 14.509], [7.425, 5.742, 16.288], [8.192, 2.605, 16.265], [6.205, 1.181, 18.074], [2.021, 2.692, 17.834], [10.15, 9.843, 17.922], [10.227, 8.016, 17.008], [2.881, 0.557, 15.797], [4.151, 4.484, 15.377], [7.468, 6.628, 14.526], [1.406, 6.028, 17.094], [3.572, 9.113, 11.998], [2.491, 5.12, 13.484]]}, "run_times": ["melt and quench of 2 cells with the learned potential PET-MAD, 64 runs (164 atoms): 3,015 to 5,520 s each on 4 vCPUs (AMD EPYC, Intel Xeon).", "r²SCAN relaxation, 128 runs (164 atoms): 101 to 997 s each on 16 vCPUs (AMD EPYC, Intel Xeon).", "HSE06 single point, 4 runs (164 atoms): 421 to 898 s each on 16 vCPUs (AMD EPYC, Intel Xeon)."]}